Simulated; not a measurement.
{"formula": "C12H15NO4S", "space_group": "P-1", "property": "effective masses", "method": {"name": "r²SCAN+rVV10 without spin–orbit coupling or phonons, as the bare bands' conductivity masses, averaged over each edge's carriers at 300 K", "program": "The DFT code and BoltzTraP2 26.3.1"}, "notes": ["A carrier's mass is the harmonic mean over directions.", "The distance to the next band is the least at one k-point, among the states within 0.1 eV of the edge.", "A density-of-states mass gives the effective density of states at 300 K, and can lie under the conductivity mass where a band isn't parabolic.", "Values are capped at 50 mₑ. A heavier mass is only rough, and the interpolation's noise can make it far too light.", "Coordinates of k are in the reciprocal axes of the conventional cell.", "The remaining notes are on the crystal's structure and ground state.", "In a crystal of molecules, the gap in r²SCAN+rVV10 was typically 35 to 45% narrower than by G₀W₀ in our tests."], "values": {"electron_mass_mₑ": 7.5, "electron_masses_by_direction_mₑ": {"at 4° from b": 3.5, "at 24° from [111]": 9.4, "at 10° from [10−1]": "over 50"}, "electron_density_of_states_mass_mₑ": 7.0, "effective_density_of_conduction_states_at_300_K_per_cm3": 4.6e+20, "conduction_bottom_at": "zone-boundary point k = (0, 0.5, 0)", "distance_to_the_next_conduction_band_eV": 0.21, "hole_mass_mₑ": 6.6, "hole_masses_by_direction_mₑ": {"at 12° from [1−11]": 3.6, "at 15° from [011]": 9.7, "at 7° from [110]": 15}, "hole_density_of_states_mass_mₑ": 5.7, "effective_density_of_valence_states_at_300_K_per_cm3": 3.5e+20, "valence_top_at": "zone-boundary point k = (0, 0, 0.5)", "distance_to_the_next_valence_band_eV": 0.08}, "structure": {"cell": {"a": 8.035, "b": 9.365, "c": 9.392, "alpha": 99.81, "beta": 102.76, "gamma": 107.18}, "sites": [["C", "2i", 0.0184, 0.17, 0.0943], ["C", "2i", 0.025, 0.416, 0.6793], ["C", "2i", 0.154, 0.3056, 0.1555], ["C", "2i", 0.1656, 0.4787, 0.8306], ["C", "2i", 0.215, 0.4153, 0.0639], ["C", "2i", 0.3045, 0.1273, 0.7975], ["C", "2i", 0.3201, 0.9878, 0.318], ["C", "2i", 0.3256, 0.8695, 0.6895], ["C", "2i", 0.4027, 0.1475, 0.3655], ["C", "2i", 0.406, 0.0307, 0.7392], ["C", "2i", 0.4167, 0.8998, 0.266], ["C", "2i", 0.4201, 0.78, 0.6377], ["H", "2i", 0.0237, 0.9103, 0.8399], ["H", "2i", 0.022, 0.3032, 0.6227], ["H", "2i", 0.0512, 0.8601, 0.0246], ["H", "2i", 0.0589, 0.4947, 0.6084], ["H", "2i", 0.1102, 0.5929, 0.3105], ["H", "2i", 0.1762, 0.5945, 0.887], ["H", "2i", 0.165, 0.089, 0.7247], ["H", "2i", 0.1834, 0.9339, 0.324], ["H", "2i", 0.1865, 0.8145, 0.6895], ["H", "2i", 0.3002, 0.4808, 0.824], ["H", "2i", 0.2983, 0.117, 0.9108], ["H", "2i", 0.3674, 0.4638, 0.3279], ["H", "2i", 0.3549, 0.7751, 0.2293], ["H", "2i", 0.3719, 0.2485, 0.8043], ["H", "2i", 0.3578, 0.6551, 0.5993], ["O", "2i", 0.1067, 0.1612, 0.424], ["O", "2i", 0.1073, 0.3754, 0.9237], ["O", "2i", 0.3507, 0.53, 0.1158], ["O", "2i", 0.3963, 0.3745, 0.5675], ["N", "2i", 0.2572, 0.3656, 0.3068], ["S", "2i", 0.283, 0.2616, 0.4292]], "relaxed_in": "r²SCAN+rVV10", "starting_structure": "a measured one from the Crystallography Open Database"}, "ground_state": {"method": "r²SCAN+rVV10", "program": "dft", "energy_above_hull_meV_per_atom": 215, "magnetic_order": "none"}, "notes_on_the_results": {"notes": ["Electrons, whose edge lies at the zone-boundary point k = (0, 0.5, 0): 3.49 mₑ at 4° from b, 9.44 at 24° from [111] and 150 at 10° from [10−1], with a harmonic mean of 7.53. Their density-of-states mass, with all bands and valleys, is 6.96 mₑ. At the edge's own wavevector, the next band lies 0.42 eV higher. Among the states within 0.1 eV of the edge, that vertical distance falls to about 0.21 eV."], "on_the_method": {"known_error": "We have no test on crystals of molecules or on bands as narrow as its electrons' and holes', whose masses depend strongly on the functional, and whose real carriers often hop as small polarons."}}, "run_times": {"this_property": ["r²SCAN+rVV10 single point with band energies, 5 runs (66 atoms, 18 k-points): from 21 s (bands at 42 k-points) to 82 s (bands at 320 k-points) on 16 vCPUs, summing to 3.8 min.", "BoltzTraP2, band interpolation and Boltzmann transport (66 atoms, 5 bands, 394 irreducible k-points): 3 s on 4 vCPUs (AMD EPYC).", "Together these used 60 vCPU-minutes."]}}